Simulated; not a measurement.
{"material": "Ag/Ni", "family": "boundaries between two metals", "design": {"metal": "Ag", "partner": "Ni"}, "subject": "The boundary between the closest-packed planes of two metals", "method": "The DFT code: r²SCAN with PAW at 420 eV and Gaussian smearing of 0.2 eV, extrapolated to none, with Fe, Co and Ni ferromagnetic. A periodic stack has five closest-packed layers of each metal, in the smallest cell of any rotation that matches within 3%, or else 5%. The learned potential PET-OMat picks the best of 16 translations and sets the stack's period, and DFT then relaxes the atoms. Co is fcc. The clean faces are slabs of eight layers.", "check_against_measurements": {"summary": "Seven pairs were compared with values from hot multilayers and particles: Ag/Ni (0.76 J/m² for epitaxial layers, Josell 1993, or 0.44, Lewis 2000, while ours is turned by 30°), Ag/Co and Ag/Fe (An 2002 and 2003), Al/Pb (Shi 2002), Cu/Co (Watanabe 2008), Cu/Fe (0.52 to 3.3, Monzen 2002 and others) and Cu/Mo (only the geometric mean of an estimate of 0.5 to 2.0, Yeom 2024). The change between two pairs was 0.19 J/m² off, against 0.51 for predicting no change, but for the two pairs that were measured lowest, ours were 4.0 and 2.1 times the values for the same planes. No pair with Au or an hcp metal was checked, and nor was the work of separation.", "properties": {"energy of the boundary between the two metals": {"bar": "missed, with an error of 0.58 in the logarithm of the ratio between two pairs, against a bar of 0.45 and 1.07 for predicting no change, though it met an easier bar of 0.30 J/m² in their difference", "least_change_taken_as_resolved": "0.3 J/m²"}}}, "limits": "The boundary is abrupt, clean and at 0 K, and whether the two metals would mix or react there isn't tested. Its rotation is the one that gives a small cell, which needn't be the lowest in energy, and a real film may choose another. The result is the mean of the stack's two boundaries.", "values": [{"property": "energy of the boundary between the two metals", "value": 0.828, "unit": "J/m²"}, {"property": "work of separation", "value": 2.211, "unit": "J/m²"}], "report": "Ag is fcc, with neighbours 2.903 Å apart in its (111) plane, whose clean face costs 0.91 J/m².\nNi is fcc, with neighbours 2.460 Å apart in its (111) plane, whose clean face costs 2.13 J/m². In the joint it has 0.79 µB an atom.\nThe joint's cell sets 3 Ag against 4 Ni in each of five layers. To fit, their closest-packed rows are turned 30° apart, and they share a mismatch of 2.2%. The learned potential PET-OMat found and first relaxed its structure, and r²SCAN in the DFT code relaxed its atoms further if its forces asked for that. The stack's period is the potential's, and DFT's stress corrects the energy for it.\nAt 0 K the boundary costs 0.83 J/m² over the equally strained crystals. Parting it into the two unstrained, clean faces takes 2.21 J/m².", "cells": [{"cell": "periodic stack of the two metals", "dft_version": "0.2.0", "k_mesh": [13, 13, 3], "energy_eV": -230962.4745185895, "stress_GPa": [[1.9819, -0.0047, 0.0106], [-0.0047, 1.9743, 0.0014], [0.0106, 0.0014, -0.6071]], "total_site_moment_bohr_magnetons": 15.86, "start_made_by": "relaxation in the learned potential PET-OMat", "start_angstrom": {"symbols": ["Ag", "Ag", "Ag", "Ag", "Ag", "Ag", "Ag", "Ag", "Ag", "Ag", "Ag", "Ag", "Ag", "Ag", "Ag", "Ni", "Ni", "Ni", "Ni", "Ni", "Ni", "Ni", "Ni", "Ni", "Ni", "Ni", "Ni", "Ni", "Ni", "Ni", "Ni", "Ni", "Ni", "Ni", "Ni"], "cell": [[4.973267, 0.0, 0.0], [2.486633, 4.306975, 0.0], [0.429216, 0.719588, 22.192642]], "positions": [[5.207615, 3.089158, -0.048834], [4.389122, 1.65335, 2.37311], [3.551996, 0.216536, 4.770092], [5.201134, 3.08699, 7.166547], [4.37901, 1.652022, 9.587895], [2.722949, 1.653171, 0.042718], [1.889558, 0.2106, 2.3729], [1.064465, -1.219596, 4.770103], [2.727137, 1.643692, 7.166706], [1.89261, 0.216206, 9.590438], [0.234289, 0.218378, -0.050883], [-0.596811, -1.210294, 2.372363], [-1.420446, -2.654069, 4.769955], [0.240841, 0.22281, 7.166779], [-0.59469, -1.220044, 9.496953], [10.602394, 5.24625, 11.866527], [9.354771, 4.529183, 13.855505], [8.113979, 3.813765, 15.866188], [10.598151, 5.234929, 17.848857], [9.359879, 4.52626, 19.867693], [9.355644, 3.087107, 11.866734], [8.122853, 2.36928, 13.887521], [6.867757, 1.654533, 15.866329], [9.365766, 3.100467, 17.848743], [8.110723, 2.377323, 19.740637], [8.11027, 5.248446, 11.865134], [6.870468, 4.541002, 13.883926], [5.62373, 3.811939, 15.853746], [8.114132, 5.246261, 17.876775], [6.86631, 4.529796, 19.865873], [6.870801, 3.092083, 11.992464], [5.616142, 2.368062, 13.884193], [4.384453, 1.656163, 15.879102], [6.859022, 3.099772, 17.844985], [5.626508, 2.379411, 19.865859]]}, "relaxed_by_dft_angstrom": {"symbols": ["Ag", "Ag", "Ag", "Ag", "Ag", "Ag", "Ag", "Ag", "Ag", "Ag", "Ag", "Ag", "Ag", "Ag", "Ag", "Ni", "Ni", "Ni", "Ni", "Ni", "Ni", "Ni", "Ni", "Ni", "Ni", "Ni", "Ni", "Ni", "Ni", "Ni", "Ni", "Ni", "Ni", "Ni", "Ni"], "cell": [[4.973267, 0.0, 0.0], [2.486633, 4.306975, 0.0], [0.429216, 0.719588, 22.192642]], "positions": [[5.205102, 3.091097, -0.043279], [4.387666, 1.655313, 2.38435], [3.548509, 0.219155, 4.76992], [5.195984, 3.089973, 7.15549], [4.378549, 1.654189, 9.58312], [2.719158, 1.655519, 0.06741], [1.885581, 0.210489, 2.384721], [1.061254, -1.217062, 4.770006], [2.724973, 1.645558, 7.155132], [1.891911, 0.218498, 9.579511], [0.231839, 0.219813, -0.039671], [-0.601222, -1.207247, 2.384709], [-1.424137, -2.651603, 4.769834], [0.23817, 0.227822, 7.15512], [-0.595408, -1.217208, 9.472431], [10.600721, 5.24384, 11.877404], [9.357007, 4.527186, 13.857195], [8.115525, 3.810606, 15.866203], [10.600738, 5.235289, 17.855906], [9.358608, 4.526056, 19.856137], [9.357203, 3.090833, 11.877473], [8.122395, 2.368759, 13.876769], [6.870609, 1.654267, 15.866279], [9.366082, 3.096904, 17.85574], [8.114816, 2.373424, 19.757496], [8.114158, 5.245792, 11.876346], [6.872029, 4.53656, 13.876577], [5.62719, 3.809709, 15.858841], [8.11576, 5.244663, 17.875288], [6.872045, 4.528009, 19.855079], [6.871317, 3.09145, 11.974987], [5.620052, 2.36797, 13.876743], [4.385676, 1.655165, 15.873641], [6.863739, 3.096115, 17.855713], [5.62893, 2.374041, 19.855009]]}}], "run_times": ["r²SCAN equation of state in the DFT code, 2 runs (1 atoms): 14 to 30 s each on 16 vCPUs (AMD EPYC, Intel Xeon).", "search for the joint's structure with the learned potential PET-OMat (35 atoms): 26 s on 16 vCPUs (Intel Xeon).", "r²SCAN relaxation (35 atoms): 576 s on 60 vCPUs (AMD EPYC).", "r²SCAN energy of the strained crystal, 4 runs (1 atoms): 11 to 38 s each on 16 vCPUs (AMD EPYC, Intel Xeon).", "r²SCAN relaxation, 2 runs (8 atoms): 14 to 29 s each on 16 vCPUs (AMD EPYC, Intel Xeon)."]}